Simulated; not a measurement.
{"formula": "RuSi", "space_group": "P2_13", "property": "point defect", "of": {"defect": "Si vacancy"}, "method": {"name": "DD-RSH-CAM supercell at one k-point, with the atoms relaxed from where r²SCAN left them after a search in PBEsol, and corrected for its size, with r²SCAN's changes of energy in a larger supercell of 160 atoms", "program": "VASP 6.6.1, with our DFT code for the band gap and the permittivities, and pydefect 0.10.1 for the correction", "known_error": "This sort of defect wasn't checked systematically, but donors' levels deeper than 0.1 eV were 0.4 eV from measured ones on average, and anion vacancies' 0.2 eV; those tests had no larger supercell and no relaxation in the hybrid."}, "notes": ["Those differ slightly, which adds to the error of any difference between the runs, and can by itself fail a check.", "Charges from +2 to −4 were calculated, in a supercell of 72 atoms whose images lie 10.5 Å apart. There, at one mean-value k-point, away from Γ, VASP relaxed twelve defect structures with PBEsol, and then, with r²SCAN, the best at each charge that the defect held. A relaxation stops, often at its first step in the second functional, once it is predicted to gain under 4 meV more in the first or 8 meV in the second, and that gain is counted. One that runs out of steps may have up to 50 meV left. The size correction (after Kumagai and Oba) uses a static permittivity of 46, from our DFT code's perturbation theory with r²SCAN. That functional gives this crystal a direct gap of only 0.40 eV, so the permittivity is a rough one, from a coarse k-mesh that avoids the points of high symmetry.", "The remaining notes are on the crystal's structure and ground state.", "In an intermetallic compound, boride, carbide or silicide of a transition metal, the gap in r²SCAN can be too wide as well as too narrow."], "caution": "Some of these results are doubtful; see the notes after them.", "structure": {"cell": {"a": 4.705}, "sites": [["Ru", "4a", 0.1207, 0.1207, 0.1207], ["Si", "4a", 0.4125, 0.4125, 0.4125]], "relaxed_in": "r²SCAN", "starting_structure": "a calculated one from the Materials Project"}, "values": {"host_band_gap_eV": 0.5, "stable_charges": null, "transition_levels": [{"charges": "0/-3", "above_valence_band_eV": null, "below_conduction_band_eV": null}]}, "ground_state": {"method": "r²SCAN", "program": "our DFT code", "energy_above_hull_meV_per_atom": 0, "magnetic_order": "none"}, "notes_on_the_results": {"notes": ["VASP then relaxed the perfect cell and five of the defect's structures in DD-RSH-CAM, on the same lattice. The perfect cell's atoms moved by up to 0.01 Å, which gained 0.03 eV, and the defect's structures were given the same moves beforehand. The valence-band top is the perfect cell's highest level, moved by r²SCAN's step from its k-point to the true top. The gap of 0.50 eV is DD-RSH-CAM's by our DFT code on r²SCAN's structure, plus the 0.01 eV by which relaxing widened it at the cell's k-point. DD-RSH-CAM's share of exact exchange falls from 100% at short range to 3% at long range, which is the inverse of the crystal's electronic permittivity, and is half way between at 0.3 Å. Where a band edge is made of d levels whose shell isn't full, DD-RSH-CAM's gap can be far too wide: by 1 to 3 eV in the monoxides from MnO to NiO (Liu et al., 2020, J. Phys.: Condens. Matter 32, 015502). In our tests it is 0.7 eV too wide in TiO₂, whose shell is empty, and in LiCoO₂, whose cobalt has no moment, it is 6.5 eV where HSE06 gives 4.2.", "A carrier that is widely spread in r²SCAN isn't shown to be localised in the hybrid. In so small a cell its exchange with itself and the size correction then make its level too deep, so that isn't settled. In our tests such acceptors came out 0.15 to 0.35 eV deeper than measured.", "A charge of −4 isn't counted, since its last carriers may belong to the host, and stay near the defect only in so small a cell. But it may be a real state of the defect.", "With r²SCAN, VASP also relaxed the states that are stable or nearly so in a larger supercell, of 160 atoms whose images lie 14.1 Å apart, and corrected them likewise. That changed their energies by +0.08 eV at −1, +0.11 eV at −2, +0.05 eV at −3 and 0.00 eV at −4. DD-RSH-CAM wasn't run in that cell, and its energies at those charges are given the same changes.", "As the Fermi level rises through the gap, the defect's charge seems to go from 0 to −3, then −4. (0/−3) isn't settled, and came out 0.22 eV above the valence-band top and 0.27 eV below the conduction-band bottom. It takes more than one electron at once (negative U), and there the charge −1 lies 0.23 eV higher by a hydrogen-like estimate and −2 lies 0.05 eV higher. (−3/−4) isn't settled, and came out 0.37 eV above the valence-band top and 0.13 eV below the conduction-band bottom. No positive state was found to be stable in the gap.", "Counting from the valence-band top, the study from r²SCAN's energies, in HSE06's gap of 0.7 eV, has (0/−1) not settled; (−1/−3) at 0.50 eV. That puts (−1/−3) 0.25 eV below HSE06's conduction-band bottom.", "At a charge of 0, its 7 nearest Ru (at first 2.37 to 2.71 Å away) move by under 0.05 Å on average. At a charge of −3, with one unpaired electron and 61% of the atoms' spin on two Ru, its 7 nearest Ru (at first 2.37 to 2.71 Å away) move about 0.05 Å outwards. At a charge of −4, its 7 nearest Ru (at first 2.37 to 2.71 Å away) move about 0.05 Å outwards.", "In DD-RSH-CAM some of the charge is in a band at a charge of −1, so that state is left out.", "The defect's own relaxation in DD-RSH-CAM gained 0.01 eV at 0, 0.04 eV at −2, 0.02 eV at −3 and 0.03 eV at −4.", "The following capture's numbers are only for information, and aren't settled, since one of its two states isn't counted as stable. At a charge of −2 the defect can capture an electron from the conduction-band bottom, which frees 0.32 eV. The atoms then move, by 0.5 amu^½ Å in mass-weighted distance, and give 0.05 eV to phonons, so the emission peaks at 0.27 eV. Of that relaxation, 0.03 eV is the correction for the cell's size, mostly for the ions' polarisation beyond it. The motion and its forces are only those within the cell. They relax too little within the cell for the phonons' energy to be told from noise, but by a classical estimate the band is 0.12 eV wide at half its height at 300 K. As it came, that energy is 31 meV, for a Huang–Rhys factor of 1.7, which is only for information. The two states' parabolas cross 0.34 eV up, which is the classical barrier to capture without light. Any error in DD-RSH-CAM's gap passes into these energies. This capture is at the level (−2/−3), 0.18 eV above the valence-band top and 0.32 eV below the conduction-band bottom. That isn't among the levels above, since the state at a charge of −2 misses being stable by 0.05 eV where it comes nearest. In that state, its 7 nearest Ru (at first 2.37 to 2.71 Å away) move about 0.05 Å outwards.", "That near the conduction-band bottom, and at so high a charge, (0/−3) and (−3/−4) may not lie in the gap at all, given the error of the correction for the cell's size.", "These further numbers aren't settled. A state at a charge of −1 isn't counted, since some of the charge is in a band. If it is counted, then by DD-RSH-CAM's own states, at 0, −1, −2, −3 and −4, (0/−1) lies 0.19 eV above the valence-band top, and (−1/−3) lies 0.24 eV above the valence-band top. The energy of so spread a hole depends on the cell. At its one k-point, the perfect crystal's highest filled level lies 0.08 eV below the valence-band top, and the hole gains up to 0.06 eV by exchange with itself."]}, "run_times": {"this_property": ["Our DFT code, r²SCAN DFPT permittivity and Born charges with their ground state (8 atoms, 432 k-points, 1,024-point k-mesh for the density and further k-points of its own for the field's response): 25 s on 16 vCPUs (AMD EPYC).", "Our DFT code, RPA@r²SCAN dielectric matrix at one q-point with its ground state (8 atoms, 4 k-points, 935 empty bands, 150 eV screening cutoff): 7 s on 16 vCPUs (AMD EPYC).", "Our DFT code, DD-RSH-CAM single point (8 atoms, 128 k-points): 14 s on 16 vCPUs (AMD EPYC).", "Our DFT code, DD-RSH-CAM's screened stand-in single point with band energies, 3 runs (8 atoms, 128 k-points): from 36 s (bands at 3 k-points) to 92 s (bands at 10 k-points) on 16 vCPUs (AMD EPYC), summing to 3.5 min.", "Our DFT code, r²SCAN single point (8 atoms, 5×5×5 k-mesh): 2 s on 4 vCPUs (AMD EPYC).", "Our DFT code, HSE06 single point with band energies, 3 runs (8 atoms, 128 k-points): from 31 s (bands at 3 k-points) to 77 s (bands at 10 k-points) on 16 vCPUs (AMD EPYC), summing to 3.0 min.", "Our DFT code, r²SCAN single point with band energies (8 atoms, 250 k-points, bands at 4 k-points): 3 s on 4 vCPUs (AMD EPYC).", "Our DFT code, r²SCAN DFPT permittivity and Born charges with their ground state (8 atoms, 5×5×5 k-mesh): 69 s on 4 vCPUs (AMD EPYC).", "Our DFT code, r²SCAN DFPT Γ-point phonons with their ground state (8 atoms, 5×5×5 k-mesh): 4.8 min on 4 vCPUs (AMD EPYC).", "pydefect, finite-size charge corrections, 24 runs: 2 to 3 s each on 4 vCPUs (AMD EPYC), summing to 51 s.", "Its runs, timed or not, include those on the perfect crystal, and the semilocal search for the defect's structures."]}}